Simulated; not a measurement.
{"formula": "Co2Rh9Pt", "space_group": "P4/mmm", "property": "magnetic ground state among collinear orders", "method": {"name": "r²SCAN", "program": "dft", "known_error": "On metals of V to Ni other than oxides and halides in our tests, it told rightly whether a magnet has a net moment or is an antiferromagnet in 82 of 96, made strong magnets' net moments 14% too large on average, and gave moments to 13 of 22 that have no magnetic order. Its competing phases and elements may have used any of our builds. Put on one zero, their energies agreed within 0.13 meV per atom in nine of ten, but about one magnetic run in fifty ended in another state."}, "notes": ["The moments are spins alone, and a site's is that within a sphere whose radius is about 0.4 of its atom's shortest bond.", "A label such as Rh2 counts that element's sites, in the structure's order.", "The values with spin–orbit coupling rest on a further run, with no atom moved and the spins started along c. All the others leave it out.", "r²SCAN puts the magnetic metals Cr, Fe and Co too low in energy beside many of their compounds, so one that has been made can seem unstable, most of all where that element is among its competing phases.", "Plain r²SCAN's moments in the antiferromagnetic metals that we tested were about right where the measured ones are large, but 1 to 2 μB too high where those are about 2 μB or less. Plain r²SCAN also gives moments, small or large, to many metals that have no magnetic order."], "caution": "Some of these results are doubtful; see the notes after them.", "values": {"magnetic_order": "antiferromagnetic", "kind_of_order_is_decided_in_this_method": true, "net_moment_μB_per_formula_unit": 0.0, "site_moments_μB": {"Co": [2.27, -2.27], "Rh2": [0.53, -0.53], "Rh3": [0.43, -0.43], "Rh4": [0.45, -0.45]}, "with_spin_orbit": {"sizes_of_spin_moments_μB": {"Co": 2.27, "Rh": {"from": 0.0, "to": 0.54}}}, "without_it_on_the_same_k_points": {"sizes_of_spin_moments_μB": {"Co": 2.28, "Rh": {"from": 0.0, "to": 0.54}}}, "list_of_orders": [{"order": "the ground state's order (spins opposed in none of the Co–Co pairs at 3.73 Å, none at 3.79 Å and all at 7.59 Å)", "energy_meV_per_magnetic_atom": -15.3}, {"order": "parallel spins", "energy_meV_per_magnetic_atom": 0}, {"order": "spins opposed in all of the Co–Co pairs at 3.73 Å, none at 3.79 Å and none at 7.59 Å", "energy_meV_per_magnetic_atom": 65}, {"order": "spins opposed in all of the Co–Co pairs at 3.73 Å, none at 3.79 Å and all at 7.59 Å", "energy_meV_per_magnetic_atom": 69}]}, "structure": {"cell": {"a": 3.796, "c": 11.287}, "sites": [["Co", "2g", 0, 0, 0.3354], ["Rh", "1c", 0.5, 0.5, 0], ["Rh", "2e", 0, 0.5, 0.5], ["Rh", "2h", 0.5, 0.5, 0.3359], ["Rh", "4i", 0, 0.5, 0.1737], ["Pt", "1a", 0, 0, 0]], "relaxed_in": "r²SCAN", "starting_structure": "a calculated one from the Alexandria database"}, "ground_state": {"method": "r²SCAN", "program": "dft", "energy_above_hull_meV_per_atom": 40}, "notes_on_the_results": {"notes": ["By their coarse meshes of k-points, the list's energies can be several meV off.", "Spins are parallel out to 6.53 Å, and opposed in all of the Co–Co pairs at 7.57 Å and in none at 7.59 Å. The spins form (001) layers 3.7 to 7.6 Å apart, two up and two down.", "This is the lowest state found from 14 collinear starts. The list's distances and energies, per Co, are from rougher runs with fewer k-points, on the structure relaxed from parallel spins. With the two compared states relaxed and with the full k-points, this state lies 10.8 meV per Co below parallel spins. The list leaves out further states, from +75 up."]}}